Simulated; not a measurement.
{"formula": "AgTaO(SeO3)2", "space_group": "Cmcm", "property": "large polarons", "method": {"name": "r²SCAN+rVV10, by Fröhlich's model and Feynman's solution of it, from the band masses, the Born charges and the vibrations at Γ, with the response to a field in r²SCAN", "program": "dft", "known_error": "In our tests on six simple semiconductors and halides, the electrons' coupling lay within 20% of the value that follows from measurements in five (listed by Devreese, arXiv:cond-mat/0004497) and was half of it in CuCl (whose measured phonon we took from memory), and holes, edges of d or f bands and compounds of Pb, Bi or Po weren't tested."}, "notes": ["Spin–orbit coupling is left out. Where an edge is made of the levels of Ta or Se, other than s levels, it can change that carrier's mass severalfold, and the other values change with the mass.", "Masses are in electron masses, at the polar phonons' energy from each band edge, and α is the Fröhlich coupling. The model leaves out short-range forces, which can trap a carrier whatever its α.", "Here k is in the reciprocal vectors of the cell that is given.", "The remaining notes are on the crystal's structure and ground state.", "r²SCAN+rVV10 puts Cu's and Ag's filled d levels too high, so such a compound's gap is typically 0.8 to 1.5 eV too narrow, and can close.", "With spin–orbit coupling a gap in r²SCAN+rVV10 is usually too narrow, so it needn't be nearer the real one than the gap without."], "values": {"electron_frohlich_coupling": null, "electron_polaron_binding_meV": null, "electron_polaron_mass_m_e": null, "hole_frohlich_coupling": 8.41, "hole_polaron_binding_meV": null, "hole_polaron_mass_m_e": null, "mean_longitudinal_polar_phonon_meV": 56}, "structure": {"cell": {"a": 10.675, "b": 7.766, "c": 7.28}, "sites": [["Ag", "4a", 0, 0, 0], ["Ta", "4b", 0, 0.5, 0], ["Se", "8g", 0.2128, 0.2368, 0.25], ["O", "4c", 0, 0.5838, 0.25], ["O", "8g", 0.1469, 0.0425, 0.25], ["O", "16h", 0.1317, 0.3291, 0.0656]], "relaxed_in": "r²SCAN+rVV10", "starting_structure": "a measured one from the Crystallography Open Database"}, "ground_state": {"method": "r²SCAN+rVV10", "program": "dft", "energy_above_hull_meV_per_atom": 0, "magnetic_order": "none"}, "notes_on_the_results": {"notes": ["ε∞ is 4.36 and ε₀ is 25.1, and 1/ε∞ − 1/ε₀, as a mean over directions, is 0.182. The longitudinal polar modes that screen most lie between 20 and 107 meV. One mean stands for them only roughly.", "Electrons, at the zone-boundary point k = (0.5, 0.5, 0): the conductivity mass is 1.3, and α uses ⟨√m⟩² = 1.5. Summed over the polar modes, α is 3.73, and with a mean phonon of 55 meV the length √(ħ/2mω) is 6.8 Å. The polaron is bound by 217 meV, and its mass is 4.3. With the band's anisotropy, the coupling adds to the polaron's mass, to first order, as α = 5.00 would in a round band. By direction and band, the masses run from about 0.53 to 10 or more, so one mass stands for them only roughly. The band is no ellipsoid, and by a rough estimate its warping could change the polaron's mass by over a fifth. None of these numbers for the electrons counts as a value, since in r²SCAN+rVV10 another valley at the zone-boundary point k = (1, 0, 0), or a flat stretch of the band, lies within 0.05 eV of their edge, and the model leaves that out.", "Holes, at the zone-boundary point k = (0.5, 0.5, 0): the conductivity mass is 6.7, and α uses ⟨√m⟩² = 7.6. Summed over the polar modes, α is 8.41, and with a mean phonon of 56 meV the length √(ħ/2mω) is 3.0 Å. The polaron is bound by 578 meV, and its mass is 650. With the band's anisotropy, the coupling adds to the polaron's mass, to first order, as α = 11.37 would in a round band. By direction and band, the masses run from about 3.4 to 84 or more, so one mass stands for them only roughly. The polaron's binding and mass count as no value, since so strongly coupled a carrier may well trap itself and hop, which a large polaron's model doesn't describe.", "Each band within 0.12 eV of an edge is calculated out to 0.4 Å⁻¹ from it, and interpolated smoothly between the calculated directions. The conductivity mass is from the carriers' mean squared speed in those bands, by Boltzmann's weights. Their kT is set to two fifths of the phonons' energy, so that a parabolic band's current would be carried at that energy.", "For the coupling and the range of masses, a band is taken as a parabola in each direction, which understates α and the polaron's mass where it flattens further out. Where it doesn't reach the phonons' energy, the parabola is fitted where it comes nearest to that, and is rough. In the coupling, a split-off band counts by its Boltzmann factor at 300 K, or is left out if it's over 0.04 eV away and flat in some direction. A polaron's mass is the conductivity mass times the factor that Feynman's whole solution gives for the ellipsoid that best fits its band."]}, "run_times": {"this_property": ["r²SCAN+rVV10 finite-difference Γ-point phonons with their ground state (22 atoms, 48 k-points): 2.1 min on 16 vCPUs (AMD EPYC).", "r²SCAN DFPT permittivity and Born charges with their ground state (22 atoms, 48 k-points, further k-points of its own for the field's response): 30 s on 16 vCPUs (AMD EPYC).", "r²SCAN+rVV10 single point with band energies (22 atoms, 36 k-points, bands at 91 k-points): 18 s on 16 vCPUs (AMD EPYC).", "r²SCAN+rVV10 single point with band energies, 2 runs (22 atoms, 36 k-points, bands at 4 k-points): 14 to 15 s each on 4 vCPUs (AMD EPYC).", "Together these used 49 vCPU-minutes."]}}